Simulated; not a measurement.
{"material": "amorphous SiO₂/largely crystalline HfO₂ with an oxide layer of 75% Ta and 25% Li", "family": "dipole layers between amorphous silica and largely crystalline hafnia", "design": {"dopant": "Li", "codopant": "Ta", "share": 75}, "added_cations_1e14_per_cm2": {"Li": 1.81, "Ta": 5.44}, "method": "Learned potentials made this structure. NEP89 quenched the two films, and PET-MAD relaxed them, and then, with every mass set to 25 u, melted the middle of the stack at 5000 K, held it at 3200 K for 4.5 ps, cooled it to 1400 K in 9 ps and then to 100 K, and relaxed it. r²SCAN at 500 eV (PAW, Γ point, dipole correction) then relaxed it for up to 12 steps, towards 0.12 eV/Å. Atoms tagged 0 stayed where the potentials put them, and those tagged 2 moved as one body. The undoped stacks' and crystalline oxides' values were calculated beforehand in the DFT code, with the same PAW files. A threshold shift is the vacuum step of a blank, which is the same stack with a layer of HfO₂, less this stack's.", "check_against_measurements": "This method missed its check: for six elements, differences between mean shifts were 0.32 V off, where 0.25 was allowed and predicting no change gives 0.44. That supports a large change's direction, and not its size. The other quantities are unchecked. No measured shift was compared for Li.", "limits": "There is no silicon channel, gate metal or fixed charge, and the layer was put at the interface by hand. The potentials have no explicit long-range electrostatics. PET-MAD's energies favour large dipoles more than r²SCAN's do, so it probably exaggerates differences between layers. The slab's free faces can set its gap. The melt's height is fixed by an assumed volume for each oxide, which the added thickness mostly repeats.", "note": "This is one small glass. Its step scatters from glass to glass by 0.6 to 1.2 V, depending on the layer, so only the mean of many is a prediction. A state's shares are as the DFT code divides it among the atoms, and another division would give other shares.", "zero_of_the_shifts": "The blank only adds HfO₂ to HfO₂, which should shift nothing, yet its vacuum step lies 0.26 ± 0.05 V from that of the stack with no layer, for an unknown cause. So the zero of these shifts is unsure by about that much, and those from the blank were mostly more negative than the measured ones.", "threshold_shift_of_all_cells_V": {"mean": -0.517, "standard_error": 0.08, "cells": 126, "mean_from_the_stack_with_no_layer": -0.257}, "r2SCAN": {"vacuum_step_hafnia_less_silica_eV": 0.007, "slab_gap_eV": 1.987, "highest_filled_state_shares": {"O": 0.95, "Si": 0.0, "Hf": 0.04, "Ta": 0.0, "Li": 0.0}, "lowest_empty_state_shares": {"O": 0.43, "Si": 0.57, "Hf": 0.0, "Ta": 0.0, "Li": 0.0}, "threshold_shift_V": -1.5, "largest_force_left_eV_per_angstrom": 1.089, "dopants": {"Li": {"effective_coordination_number": 3.59, "oxygen_bond_angstrom": 2.019, "share_of_its_oxygens_on_Si": 0.25, "share_of_its_oxygens_on_Hf": 0.5}, "Ta": {"effective_coordination_number": 4.45, "oxygen_bond_angstrom": 1.9, "share_of_its_oxygens_on_Si": 0.22, "share_of_its_oxygens_on_Hf": 0.48}}, "Si_O_Si_bridges": 46, "oxygens_on_one_Si": 4, "O_O_bonds": 0}, "HSE06_on_that_structure": {"vacuum_step_hafnia_less_silica_eV": -0.034, "slab_gap_eV": 3.017}, "structure_from_the_learned_potentials": {"cell_angstrom": [10.5, 10.5, 29.0], "elements": "O Si Si O O Si Si O O Si O O Si O O O O O Si O O O O O O O O O Si O O Si O O O Si Si O O O Si O O O Si O O Si O O Si Si Si O Si O O O O Si O O Si Si Si O Si Si O O O O Hf Hf O Hf Hf O O O Hf Hf O O O O O O O O O O Hf O O O Hf Hf Hf O O O O O O Hf O Hf O O O O O O O O O Hf Hf Hf O O O Hf O O O Hf O O Hf Hf Hf O O Hf O O Hf O O Hf O Hf Ta Ta O Ta O O O O O O Ta O O Li O O Li O Ta O Ta O O O", "tags": "100010111110100100110000101010101110111100001000010111000110101000100110121112112212122212122221121221112221121211222221211111121211212222111122111111111111111111111111", "positions_angstrom": [[1.072, 9.248, 10.112], [2.773, 7.508, 6.109], [5.548, 6.995, 6.913], [3.584, 1.217, 7.854], [1.989, 1.401, 10.127], [3.217, 6.475, 8.62], [10.321, 5.388, 10.589], [10.352, 1.83, 11.93], [4.25, 0.081, 10.305], [4.574, 9.996, 11.817], [8.166, 2.538, 9.299], [2.497, 7.604, 7.709], [1.498, 1.716, 11.713], [8.548, 8.969, 5.951], [0.393, 4.509, 6.688], [8.872, 8.902, 11.38], [6.854, 7.806, 7.425], [10.115, 5.268, 9.051], [3.539, 1.289, 9.508], [3.402, 8.857, 11.856], [9.142, 8.653, 8.522], [6.147, 5.694, 6.152], [2.276, 0.732, 5.722], [8.913, 0.657, 7.489], [1.302, 5.02, 11.059], [10.33, 0.14, 5.344], [2.002, 0.702, 12.852], [8.212, 4.478, 7.395], [8.904, 1.762, 12.786], [4.796, 1.503, 5.572], [9.128, 4.456, 11.122], [2.027, 4.667, 6.642], [2.694, 7.118, 10.088], [7.663, 0.113, 9.835], [3.937, 4.822, 10.323], [0.05, 9.358, 8.942], [5.159, 3.937, 9.603], [2.47, 3.021, 11.952], [6.129, 9.43, 11.661], [8.871, 2.094, 14.344], [6.69, 4.342, 6.852], [7.545, 0.778, 5.228], [4.416, 7.71, 5.957], [2.776, 3.269, 6.232], [7.639, 9.951, 11.361], [5.593, 3.934, 7.995], [2.401, 5.958, 5.674], [9.656, 5.201, 7.504], [9.346, 6.672, 6.893], [8.101, 0.324, 12.66], [8.824, 0.057, 5.956], [2.789, 4.569, 11.531], [9.886, 7.761, 11.946], [0.977, 8.087, 12.288], [1.202, 10.078, 6.049], [2.55, 5.073, 8.13], [4.798, 6.534, 8.274], [10.108, 6.972, 10.566], [6.53, 4.286, 10.386], [6.364, 1.635, 5.985], [7.776, 2.601, 11.956], [6.475, 1.238, 7.567], [7.924, 3.488, 10.638], [3.366, 1.736, 6.339], [7.773, 1.135, 8.551], [0.888, 9.844, 7.64], [2.106, 8.263, 11.116], [8.456, 7.984, 7.217], [6.737, 3.186, 5.74], [3.254, 5.202, 12.938], [4.569, 2.477, 9.876], [1.851, 8.677, 5.456], [4.732, 3.202, 19.628], [4.717, 2.214, 23.346], [6.63, 1.626, 15.956], [8.256, 3.426, 19.605], [1.266, 8.492, 19.643], [2.966, 1.066, 23.77], [9.757, 10.396, 16.347], [8.404, 4.577, 14.716], [2.964, 10.131, 22.243], [6.47, 10.13, 22.241], [1.195, 4.64, 18.277], [4.717, 3.467, 21.764], [1.239, 9.901, 18.19], [6.469, 8.757, 23.711], [9.967, 8.756, 23.722], [8.228, 8.719, 21.76], [3.092, 0.583, 15.991], [2.965, 6.318, 23.771], [6.391, 9.808, 20.151], [4.717, 0.742, 21.955], [9.964, 4.876, 22.247], [8.216, 5.995, 21.951], [6.468, 1.065, 23.769], [3.098, 9.89, 19.971], [8.204, 8.686, 19.663], [4.716, 7.464, 23.343], [2.875, 5.837, 18.387], [1.209, 8.718, 21.76], [8.219, 3.469, 21.762], [9.958, 9.948, 20.033], [4.636, 4.618, 18.191], [2.982, 4.592, 20.106], [1.216, 0.746, 21.954], [2.963, 4.878, 22.249], [4.715, 5.992, 21.956], [1.208, 3.204, 19.651], [6.653, 2.115, 19.292], [6.468, 3.506, 23.717], [2.971, 2.063, 19.821], [8.219, 0.745, 21.951], [3.05, 7.317, 19.919], [6.56, 7.379, 19.362], [1.216, 3.467, 21.767], [2.962, 8.758, 23.711], [6.467, 6.317, 23.77], [8.219, 2.212, 23.345], [6.467, 4.879, 22.246], [6.366, 5.73, 18.033], [4.718, 8.717, 21.76], [4.286, 8.174, 14.95], [4.83, 9.751, 17.865], [6.298, 0.773, 17.794], [8.064, 10.256, 18.226], [9.881, 2.126, 19.766], [10.009, 4.619, 20.151], [8.218, 7.464, 23.342], [8.878, 7.866, 17.835], [9.962, 3.504, 23.721], [10.098, 0.684, 18.282], [2.885, 0.694, 18.231], [1.213, 7.465, 23.344], [1.311, 7.16, 18.122], [9.964, 6.313, 23.772], [9.967, 10.126, 22.245], [9.966, 1.061, 23.772], [1.214, 5.993, 21.956], [4.746, 8.496, 19.648], [9.973, 7.416, 19.995], [1.249, 1.891, 17.999], [10.104, 6.011, 18.5], [2.966, 3.507, 23.722], [1.216, 2.212, 23.349], [9.651, 5.937, 14.725], [8.579, 9.005, 16.365], [1.671, 2.684, 14.68], [2.523, 4.409, 14.603], [2.961, 5.175, 16.187], [9.252, 6.712, 12.932], [4.574, 1.914, 17.905], [8.239, 5.1, 18.431], [6.737, 9.59, 15.955], [6.606, 6.941, 16.401], [7.941, 3.03, 15.882], [9.216, 7.878, 15.08], [4.585, 0.437, 13.162], [4.83, 3.442, 16.481], [8.821, 2.529, 17.456], [4.455, 7.198, 17.84], [6.358, 0.4, 14.355], [0.829, 5.241, 14.203], [3.109, 1.408, 14.373], [10.016, 5.812, 16.507], [5.261, 8.268, 16.378], [4.106, 3.012, 14.64], [6.408, 4.537, 20.106], [6.632, 4.154, 16.61]]}, "structure_after_r2SCAN": {"cell_angstrom": [10.5, 10.5, 29.0], "elements": "O Si Si O O Si Si O O Si O O Si O O O O O Si O O O O O O O O O Si O O Si O O O Si Si O O O Si O O O Si O O Si O O Si Si Si O Si O O O O Si O O Si Si Si O Si Si O O O O Hf Hf O Hf Hf O O O Hf Hf O O O O O O O O O O Hf O O O Hf Hf Hf O O O O O O Hf O Hf O O O O O O O O O Hf Hf Hf O O O Hf O O O Hf O O Hf Hf Hf O O Hf O O Hf O O Hf O Hf Ta Ta O Ta O O O O O O Ta O O Li O O Li O Ta O Ta O O O", "tags": "100010111110100100110000101010101110111100001000010111000110101000100110121112112212122212122221121221112221121211222221211111121211212222111122111111111111111111111111", "positions_angstrom": [[1.115, 9.427, 10.105], [2.773, 7.508, 6.109], [5.548, 6.995, 6.913], [3.584, 1.217, 7.854], [2.143, 1.428, 10.066], [3.217, 6.475, 8.62], [10.304, 5.534, 10.629], [10.427, 1.713, 11.626], [4.385, -0.007, 10.123], [4.674, 9.952, 11.655], [8.144, 2.532, 9.251], [2.497, 7.604, 7.709], [1.58, 1.723, 11.594], [8.548, 8.969, 5.951], [0.393, 4.509, 6.688], [8.81, 8.689, 11.371], [6.854, 7.806, 7.425], [10.115, 5.268, 9.051], [3.664, 1.274, 9.472], [3.44, 8.914, 11.779], [9.142, 8.653, 8.522], [6.147, 5.694, 6.152], [2.276, 0.732, 5.722], [8.913, 0.657, 7.489], [1.338, 5.098, 10.944], [10.33, 0.14, 5.344], [2.082, 0.718, 12.736], [8.212, 4.478, 7.395], [9.047, 1.659, 12.544], [4.796, 1.503, 5.572], [9.2, 4.366, 10.988], [2.027, 4.667, 6.642], [2.76, 7.172, 10.07], [7.733, 0.064, 9.798], [3.938, 4.803, 10.173], [0.05, 9.358, 8.942], [5.203, 3.921, 9.595], [2.457, 3.085, 11.897], [6.182, 9.296, 11.547], [9.265, 1.927, 14.086], [6.69, 4.342, 6.852], [7.545, 0.778, 5.228], [4.416, 7.71, 5.957], [2.776, 3.269, 6.232], [7.672, 9.831, 11.276], [5.593, 3.934, 7.995], [2.401, 5.958, 5.674], [9.656, 5.201, 7.504], [9.346, 6.672, 6.893], [8.203, 0.238, 12.515], [8.824, 0.057, 5.956], [2.796, 4.617, 11.39], [10.062, 7.75, 11.736], [1.049, 8.184, 12.257], [1.202, 10.078, 6.049], [2.55, 5.073, 8.13], [4.798, 6.534, 8.274], [10.447, 7.195, 10.238], [6.563, 4.291, 10.385], [6.364, 1.635, 5.985], [7.837, 2.519, 11.873], [6.475, 1.238, 7.567], [7.955, 3.476, 10.593], [3.366, 1.736, 6.339], [7.773, 1.135, 8.551], [0.888, 9.844, 7.64], [2.142, 8.339, 11.041], [8.456, 7.984, 7.217], [6.737, 3.186, 5.74], [3.487, 5.24, 12.704], [4.702, 2.432, 9.903], [1.851, 8.677, 5.456], [5.165, 3.162, 19.191], [5.198, 2.188, 22.86], [7.077, 1.447, 15.728], [8.75, 3.375, 19.164], [1.733, 8.432, 19.17], [3.447, 1.039, 23.285], [10.281, 10.265, 15.822], [8.738, 4.398, 14.327], [3.444, 10.105, 21.757], [6.95, 10.104, 21.756], [1.654, 4.565, 17.799], [5.197, 3.441, 21.279], [1.707, 9.829, 17.731], [6.95, 8.731, 23.226], [10.448, 8.73, 23.237], [8.708, 8.693, 21.274], [3.51, 0.478, 15.695], [3.445, 6.292, 23.286], [6.849, 9.859, 19.576], [5.198, 0.716, 21.47], [10.445, 4.85, 21.762], [8.697, 5.969, 21.466], [6.948, 1.039, 23.284], [3.588, 9.83, 19.501], [8.739, 8.577, 19.155], [5.197, 7.438, 22.857], [3.336, 5.78, 17.928], [1.689, 8.692, 21.274], [8.7, 3.443, 21.277], [10.429, 9.89, 19.548], [5.035, 4.501, 17.692], [3.448, 4.554, 19.64], [1.696, 0.72, 21.468], [3.444, 4.852, 21.764], [5.196, 5.966, 21.471], [1.66, 3.142, 19.194], [7.129, 2.081, 19.018], [6.949, 3.48, 23.232], [3.408, 2.024, 19.41], [8.699, 0.719, 21.465], [3.514, 7.274, 19.439], [7.061, 7.357, 18.909], [1.696, 3.441, 21.281], [3.443, 8.732, 23.225], [6.947, 6.291, 23.284], [8.699, 2.186, 22.859], [6.947, 4.852, 21.761], [6.795, 5.617, 17.604], [5.198, 8.691, 21.274], [4.79, 8.11, 14.501], [5.365, 9.6, 17.393], [6.787, 0.614, 17.712], [8.587, 10.119, 17.677], [10.359, 2.048, 19.328], [10.49, 4.565, 19.677], [8.699, 7.438, 22.857], [9.404, 7.786, 17.289], [10.443, 3.478, 23.235], [10.577, 0.61, 17.808], [3.337, 0.639, 17.841], [1.694, 7.439, 22.858], [1.756, 7.096, 17.663], [10.444, 6.287, 23.286], [10.447, 10.1, 21.759], [10.447, 1.035, 23.286], [1.695, 5.967, 21.47], [5.214, 8.393, 19.165], [10.415, 7.35, 19.516], [1.713, 1.821, 17.562], [10.575, 5.926, 18.031], [3.447, 3.481, 23.236], [1.696, 2.185, 22.863], [9.974, 5.76, 14.3], [9.117, 8.872, 15.784], [1.98, 2.661, 14.645], [2.867, 4.363, 14.342], [3.316, 5.311, 15.799], [9.705, 6.234, 12.243], [5.08, 1.771, 17.584], [8.71, 5.044, 17.986], [7.302, 9.377, 15.347], [7.095, 6.767, 15.931], [8.335, 2.86, 15.578], [9.63, 7.746, 14.351], [4.739, 0.498, 12.89], [5.354, 3.15, 16.103], [9.311, 2.433, 17.101], [4.982, 7.078, 17.401], [6.763, 0.313, 14.156], [1.124, 5.047, 13.812], [3.332, 1.385, 14.142], [10.378, 5.704, 16.042], [5.808, 8.154, 15.904], [4.4, 2.983, 14.313], [6.839, 4.537, 19.603], [7.051, 4.011, 16.279]]}, "run_times": ["melt and quench of 2 cells with the learned potential PET-MAD, 64 runs (168 atoms): 2,199 to 11,601 s each on 4 vCPUs (AMD EPYC, Intel Xeon).", "r²SCAN relaxation, 127 runs (168 atoms): 124 to 690 s each on 16 vCPUs (AMD EPYC, Intel Xeon).", "HSE06 single point, 4 runs (168 atoms): 436 to 1,161 s each on 16 vCPUs (AMD EPYC, Intel Xeon)."]}